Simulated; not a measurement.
{"material": "amorphous Al₂O₃", "defect": "Mn in place of Al", "method": "These results are calculated by density functional theory, in the hybrid HSE06 unless a key names another functional. The film is modelled by 6 periodic cells, with no surface, which were chosen from 8 for a low energy and a wide gap. First the learned potential PET-MAD-S 1.6 quenched them from the melt at about 60 K/ps, with springs to keep hot anions from pairing. r²SCAN then aged each by keeping whichever of over 100 local disturbances lowered it, and r²SCAN+rVV10 relaxed it to zero stress. Plain r²SCAN then relaxed its atoms once more. Each site is a random Al atom of a cell. The film only relaxes about the defect, and isn't melted or annealed with it, so an impurity that was there during growth may be bonded otherwise. Our plane-wave PAW DFT code relaxed each charge at fixed volume and spin, first in r²SCAN (500 eV) from distorted starts and from the neighbouring charges' structures, and then in HSE06 (450 eV) from the best of those, at the k-point (¼, ¼, ¼), with Γ too for the band edges. Spin–orbit coupling and zero-point motion are left out. Charged cells have Kumagai and Oba's correction, and vertical levels that of Gake et al., both in our own code, with the film's dielectric constants from perturbation theory in r²SCAN, at Γ in one to three of its cells.", "known_error": "In our tests, mostly on vacancies, H and main-group guests in oxides and nitrides, a site's thermodynamic level in HSE06 moved by 0.05 eV in VASP at the same structures (root mean square), by 0.2 in a cell four times as large, and by 0.2 with 60% more starts, which moved a mean of six sites by 0.1. Most hardly moved, and a few by 1 eV or more. Those starts moved HSE06's vertical levels by 0.4 eV, and formation energies in both HSE06 and r²SCAN by 0.2, apart from two sites in Si₃N₄. Where we compared them, HSE06's gaps of such cells lay from about 1.5 eV under measured ones (SiO₂ and AlN) to about 1 over (Nb₂O₅), so whether a level near an edge is in a real film's gap isn't settled.", "check_against_measurements": "In HSE06, eleven vertical levels in amorphous oxides were 0.9 eV from measured absorption, photoemission and detrapping energies (root mean square), which misses our bar of 0.6, though an absorption also has the attraction that these leave out. The error in a change was 1.2 eV, against 2.1 for predicting none. HSE06's thermodynamic levels in two silicate glasses failed against redox potentials in melts: under 80% of pairs were in order, and changes were worse than predicting none. A melt compensates each charge and these cells don't, and the errors follow the defect's charge, by about 1 eV for each unit.", "definitions": "A level is the Fermi level at which two relaxed charges are equal in energy, whatever barrier lies between them. A vertical level keeps the atoms of its first charge, and has no attraction between electron and hole. Each method's edges are its own highest filled and lowest empty levels of the same cell with nothing added. They can be tail states, and they and the film's own traps can lie on the miscoordinated atoms that a fast quench leaves. U is the level at which a charge gains an electron less that at which it loses one. It is given only at sites where every carrier is on or beside the defect, and the spin on the Mn changes in both steps with no bond between anions made or broken, so its mean needn't be the difference of the mean levels. A carrier counts as spread if under about half of it lies in a sphere of 15 atoms' volume. So small a cell can't hold a shallow, hydrogen-like state. A state with no unpaired electron is spin-restricted. Each method has its own state of each charge, which is the lowest that it found, except that one with a spread carrier has to be 0.7 eV lower to count, and one with a carrier trapped elsewhere 0.5 eV. Charges that weren't tried can be lower, as the film itself can trap further carriers. A bond is any contact within 0.45 Å of the covalent radii's sum that no third atom bridges at over 80°. Formation energies have the Fermi level at the method's own valence edge, and exchange atoms with δ-Mn and fcc Al. They leave out what the glass itself gained, where undoing the defect shows a gain. If the Mn held all the change, its formal valence would be the charge plus 3. An atom's spin or share is that in its Voronoi cell.", "charges_tried": ["+2", "+1", "0", "−1"], "site": "4 of 6", "place_angstrom": [8.71, 2.98, 4.95], "bonds_of_the_Al_that_was_there_in_r2scan": "O at 1.71, O at 1.72, O at 1.79, O at 1.82 Å", "the_host_cells_atoms_by_number_of_bonds_in_r2scan": {"Al": {"4": 21, "5": 19, "6": 4}, "O": {"2": 3, "3": 55, "4": 8}}, "structure_before_relaxing_made_from_the_r2scan_host": {"lattice_angstrom": [[10.424, -0.027, -0.093], [-0.027, 10.313, 0.183], [-0.093, 0.183, 10.787]], "positions_angstrom": {"Al1": [9.85, 7.89, 7.23], "Al2": [8.38, 10.27, 3.46], "Al3": [8.18, 6.14, 5.24], "Al4": [0.93, 5.05, 7.98], "Al5": [5.69, 5.9, 3.45], "Al6": [1.79, 2.8, 6.66], "Al7": [2.08, 7.62, 9.2], "Al8": [0.08, 8.21, 1.06], "Al9": [9.79, 3.28, 1.02], "Al10": [10.12, 2.55, 9.22], "Al11": [8.47, 6.77, 2.45], "Al12": [10.08, 0.54, 0.66], "Al13": [3.24, 4.98, 10.33], "Al14": [7.33, 9.26, 1.21], "Al15": [2.07, 2.69, 1.3], "Al16": [3.7, 8.1, 3.71], "Al17": [0.57, 10.31, 8.27], "Al18": [4.55, 8.71, 7.82], "Al19": [1.11, 3.77, 4.0], "Al20": [7.0, 4.53, 1.14], "Al21": [7.27, 2.22, 7.83], "Al22": [0.56, 6.94, 4.16], "Al23": [3.09, 0.66, 7.78], "Al24": [1.94, 8.87, 6.0], "Al25": [5.42, 0.74, 9.89], "Al26": [2.8, 9.81, 0.2], "Al27": [8.32, 0.25, 6.35], "Al28": [4.83, 7.76, 10.85], "Al29": [5.78, 5.76, 9.36], "Al30": [1.36, 9.85, 2.83], "Al31": [8.49, 5.01, 8.98], "Al32": [4.83, 2.98, 2.82], "Al33": [5.96, 4.3, 5.68], "Al34": [7.58, 2.14, 2.01], "Al35": [8.29, 9.9, 9.42], "Al36": [4.92, 10.07, 2.38], "Al37": [0.58, 5.84, 0.12], "Al38": [6.44, 8.54, 5.09], "Al39": [7.16, 7.53, 7.83], "Al40": [3.32, 6.19, 6.44], "Al41": [2.79, 5.4, 2.52], "Al42": [4.75, 3.17, 8.2], "Al43": [2.83, 1.24, 3.98], "O44": [5.56, 4.17, 3.92], "O45": [1.97, 10.01, 4.57], "O46": [4.52, 1.31, 3.33], "O47": [7.72, 4.46, 5.35], "O48": [6.88, 5.97, 2.14], "O49": [10.33, 3.52, 5.09], "O50": [4.58, 10.24, 8.76], "O51": [5.96, 8.41, 6.79], "O52": [3.22, 9.2, 2.4], "O53": [8.24, 1.85, 3.64], "O54": [3.39, 2.39, 7.51], "O55": [9.81, 0.73, 9.14], "O56": [4.82, 5.53, 5.99], "O57": [9.09, 9.28, 0.43], "O58": [5.7, 8.5, 1.32], "O59": [8.51, 8.28, 8.72], "O60": [3.24, 8.37, 10.4], "O61": [0.69, 3.5, 2.28], "O62": [7.19, 5.14, 10.3], "O63": [3.4, 7.29, 7.88], "O64": [0.7, 7.7, 10.39], "O65": [2.95, 3.34, 10.73], "O66": [8.33, 1.98, 6.3], "O67": [3.35, 9.64, 6.79], "O68": [8.52, 3.22, 8.68], "O69": [0.81, 8.07, 2.81], "O70": [9.85, 5.92, 7.98], "O71": [3.28, 3.71, 2.51], "O72": [7.43, 0.41, 7.87], "O73": [9.67, 6.57, 1.18], "O74": [8.33, 7.39, 6.39], "O75": [7.07, 5.76, 8.03], "O76": [0.75, 3.31, 8.11], "O77": [4.43, 4.73, 8.86], "O78": [4.77, 5.8, 0.14], "O79": [2.07, 4.93, 6.65], "O80": [6.86, 10.19, 10.44], "O81": [9.73, 9.74, 6.96], "O82": [2.08, 0.24, 9.22], "O83": [9.32, 6.28, 3.92], "O84": [8.41, 3.87, 1.92], "O85": [2.13, 5.55, 0.95], "O86": [8.74, 1.76, 0.73], "O87": [8.11, 8.49, 2.66], "O88": [1.13, 9.77, 0.95], "O89": [5.97, 3.09, 6.9], "O90": [7.7, 9.79, 5.05], "O91": [1.84, 5.76, 9.33], "O92": [1.09, 8.53, 7.98], "O93": [2.3, 2.68, 4.87], "O94": [6.9, 0.36, 2.12], "O95": [0.58, 2.12, 0.19], "O96": [2.08, 1.26, 2.37], "O97": [9.89, 4.59, 10.34], "O98": [0.5, 7.74, 5.73], "O99": [5.18, 9.02, 3.98], "O100": [2.96, 7.53, 5.2], "O101": [1.43, 1.04, 6.93], "O102": [5.89, 2.27, 9.2], "O103": [5.72, 7.63, 9.23], "O104": [1.58, 5.5, 3.81], "O105": [10.02, 0.15, 2.51], "O106": [4.37, 0.39, 0.47], "O107": [6.69, 6.85, 4.54], "O108": [6.06, 3.04, 1.57], "O109": [4.11, 6.49, 2.99], "Mn110": [8.71, 2.98, 4.95]}}, "gap_in_hse06_ev": 5.44, "gap_in_r2scan_ev": 4.34, "levels": [{"charges": "+2/+1", "above_valence_edge_in_hse06_ev": -0.24, "below_conduction_edge_in_hse06_ev": 5.67, "above_valence_edge_in_r2scan_ev": -0.54, "notes_on_hse06": ["Here it lies below the valence edge, so charge +2 is at best metastable."]}, {"charges": "+1/0", "above_valence_edge_in_hse06_ev": 1.34, "below_conduction_edge_in_hse06_ev": 4.09, "above_valence_edge_in_r2scan_ev": 1.04}, {"charges": "0/−1", "above_valence_edge_in_hse06_ev": 2.62, "below_conduction_edge_in_hse06_ev": 2.82, "above_valence_edge_in_r2scan_ev": 2.14}], "vertical_levels": [{"from_charge": "+2", "to_charge": "+1", "above_valence_edge_in_hse06_ev": 1.62, "below_conduction_edge_in_hse06_ev": 3.82}, {"from_charge": "+1", "to_charge": "0", "above_valence_edge_in_hse06_ev": 3.01, "below_conduction_edge_in_hse06_ev": 2.43}, {"from_charge": "0", "to_charge": "+1", "above_valence_edge_in_hse06_ev": -0.43, "below_conduction_edge_in_hse06_ev": 5.87, "notes_on_hse06": ["Here it lies within the valence band."]}, {"from_charge": "0", "to_charge": "−1", "above_valence_edge_in_hse06_ev": 4.2, "below_conduction_edge_in_hse06_ev": 1.24}, {"from_charge": "−1", "to_charge": "0", "above_valence_edge_in_hse06_ev": 1.14, "below_conduction_edge_in_hse06_ev": 4.3}], "u_by_charge_in_hse06_ev": {"+1": 1.58, "0": 1.27}, "states_in_hse06": [{"charge": "+2", "unpaired_electrons": 2, "carriers": "on or beside the defect", "formation_energy_in_r2scan_ev": 3.44, "correction_included_in_hse06_ev": 1.04, "bonds_of_the_added_Mn": "O at 1.62, O at 1.66, O at 1.67, O at 1.78 Å", "atoms_with_most_spin": [{"atom": "Mn110", "spin": 1.77}], "other_minima": [{"uncorrected_energy_over_this_in_hse06_ev": -0.39, "unpaired_electrons": 4, "carriers": "some trapped elsewhere in the film"}], "unpaired_electrons_tried_in_either_method": [0, 2, 4], "starts": {"HSE06": 2, "r²SCAN": 18}, "largest_force_ev_per_angstrom": 0.012, "relaxed_positions_of_atoms_that_moved_over_0.15_angstrom": {"Al2": [8.39, 9.99, 3.36], "Al19": [1.3, 3.75, 3.83], "Al21": [7.23, 2.26, 7.99], "O49": [10.22, 3.55, 4.77], "O53": [8.07, 2.06, 3.69], "O66": [8.53, 2.05, 6.18], "O71": [3.17, 3.73, 2.67], "O72": [7.52, 0.53, 7.78]}}, {"charge": "+1", "unpaired_electrons": 3, "carriers": "on or beside the defect", "lowest_of_the_charges_tried_at_fermi_levels": "below 1.34 eV", "formation_energy_in_r2scan_ev": 2.9, "correction_included_in_hse06_ev": 0.33, "bonds_of_the_added_Mn": "O at 1.69, O at 1.72, O at 1.78, O at 1.88 Å", "atoms_with_most_spin": [{"atom": "Mn110", "spin": 2.76}], "unpaired_electrons_tried_in_either_method": [1, 3], "starts": {"HSE06": 1, "r²SCAN": 10}, "largest_force_ev_per_angstrom": 0.029, "relaxed_positions_of_atoms_that_moved_over_0.15_angstrom": {"O49": [10.11, 3.67, 4.89], "O66": [8.31, 2.03, 6.12], "O72": [7.51, 0.51, 7.8], "Mn110": [8.56, 3.03, 4.74]}}, {"charge": "0", "unpaired_electrons": 4, "carriers": "on or beside the defect", "lowest_of_the_charges_tried_at_fermi_levels": "above 1.34 eV and below 2.62 eV", "formation_energy_in_r2scan_ev": 3.94, "bonds_of_the_added_Mn": "O at 1.76, O at 1.87, O at 1.88, O at 2.04 Å", "atoms_with_most_spin": [{"atom": "Mn110", "spin": 3.7}], "unpaired_electrons_tried_in_either_method": [0, 2, 4], "starts": {"HSE06": 1, "r²SCAN": 11}, "largest_force_ev_per_angstrom": 0.036, "relaxed_positions_of_atoms_that_moved_over_0.15_angstrom": {"Al19": [1.26, 3.75, 4.04], "O49": [10.59, 3.44, 5.29], "O53": [8.18, 1.71, 3.59], "Mn110": [8.83, 2.96, 4.82]}}, {"charge": "−1", "unpaired_electrons": 5, "carriers": "on or beside the defect", "lowest_of_the_charges_tried_at_fermi_levels": "above 2.62 eV", "formation_energy_in_r2scan_ev": 6.08, "correction_included_in_hse06_ev": 0.13, "bonds_of_the_added_Mn": "O at 1.96, O at 1.99, O at 2.00, O at 2.06 Å", "atoms_with_most_spin": [{"atom": "Mn110", "spin": 4.6}], "unpaired_electrons_tried_in_either_method": [1, 3, 5], "starts": {"HSE06": 1, "r²SCAN": 11}, "largest_force_ev_per_angstrom": 0.039, "relaxed_positions_of_atoms_that_moved_over_0.15_angstrom": {"Al6": [1.65, 2.76, 6.56], "Al19": [1.31, 3.73, 4.04], "O47": [7.69, 4.65, 5.49], "O49": [10.73, 3.43, 5.33], "O53": [8.25, 1.67, 3.51], "O93": [2.51, 2.62, 4.85], "Mn110": [8.85, 3.09, 4.79]}}]}